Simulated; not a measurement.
{"formula": "CaRhAs", "space_group": "I4/mmm", "property": "optical response and colour of a metal", "method": {"name": "r²SCAN", "program": "dft", "known_error": "In our tests on 21 metals, its reflectance near 633 nm missed the measured one by 4 percentage points in the median, but by 19 to 28 in copper, TiN and AuAl₂, and in an earlier test by 38 in VN."}, "notes": ["The spectrum is that of independent particles, without local fields or spin–orbit coupling. The free electrons' damping isn't calculated, but taken as 0.1 eV. The transitions between bands are smeared by 0.1 eV, and their lifetimes, which would smooth peaks and dips, are left out.", "A reflectance is a flat surface's at normal incidence, and the colour is that of its mirror reflection in daylight. They and ε are means over polarisations. The film is free-standing and has that mean ε, and the sunlight is AM1.5G. The sphere is far smaller than the wavelength, and a value for a range is a mean over photon energy. The dip is the lowest clear local minimum from 390 to 750 nm, and its place is only rough.", "The lowest plasmon is taken as the first energy at which ε₁ rises through zero with an ε₂ under 2, or under 5 if that zero is sharp. The strongest peak of energy loss can lie far higher. Over 8 eV ε₁ often grazes zero, so the plasmon can be many eV wide, and another zero could have counted. Its energy hasn't been tested against measurement."], "caution": "The crystal's structure or ground state is in some doubt; see the notes after the results.", "values": {"unscreened_plasma_energy_of_free_electrons_eV": 3.36, "least_unscreened_plasma_energy_over_polarisations_eV": 1.77, "polarisation_of_plasmon_and_onset": "across c", "lowest_plasmon_eV": 11.91, "interband_onset_eV": null, "reflectance_percent": {"450 nm": 41, "550 nm": 44, "633 nm": 42, "650 nm": 43}, "permittivity_at_633_nm": {"ε1": 2.1, "ε2": 11}, "dip_in_reflectance": {"wavelength_nm": 600, "reflectance_percent": 39}, "interband_ε2": {"0.5 eV": 14, "0.75 eV": 16, "1 eV": 23, "1.25 eV": 17, "1.5 eV": 17, "2 eV": 11, "3 eV": 8.7, "5 eV": 8.7}, "colour_CIELAB": {"L*": 72, "a*": -5, "b*": 1, "C*": 5}, "sunlight_absorbed_by_an_opaque_piece_percent": 52, "daylight_through_a_10_nm_film_percent": 34, "width_of_hyperbolic_range_eV": 0.05, "absorption_of_a_small_sphere_in_water_um2_per_um3": {"400 to 700 nm": 19, "700 to 1350 nm": 6.6}, "mean_interband_ε2_from_800_to_2500_nm": 18}, "structure": {"cell": {"a": 4.136, "c": 13.734}, "sites": [["Ca", "4e", 0, 0, 0.1559], ["Rh", "4c", 0, 0.5, 0], ["As", "4e", 0, 0, 0.3872]], "relaxed_in": "r²SCAN", "starting_structure": "a calculated one from the Alexandria database"}, "ground_state": {"method": "r²SCAN", "program": "dft", "energy_above_hull_meV_per_atom": 23, "magnetic_order": "none"}, "notes_on_the_results": {"notes": ["The free electrons' plasma energy is 3.36 eV (3.9 across c and 1.8 along c). The plasmon is given for light polarised across c, where the crystal conducts best. That polarisation's ε₁ first rises through zero at 0.82 eV, but with an ε₂ of 25 that is too damped to count as a plasmon. The lowest zero that is sharp, or has little loss, is the plasmon at 11.91 eV.", "Up to 8 eV, the mean ε₂ of the transitions between bands has local peaks of 23 at 1.0 eV and 8.8 at 5.0 eV. For light polarised across c, the ε₂ of the transitions between bands is already over 1 at 0.3 eV, the lowest energy that is looked at, so no onset is given. A clear window, in which it stays under 1 just above the plasmon, is looked for only where the plasmon lies under 5 eV.", "At 633 nm, depending on the polarisation, it reflects 43% across c and 39% along c, a contrast of 4 points.", "Between 0.5 and 5 eV, a small sphere of it in water absorbs with its most prominent peak at 4.24 eV, where its cross-section for each volume is 47 μm² per μm³ and ε is 0.76 + 4.9i for the polarisation that absorbs most. The sphere's plasmon needs ε₁ near −3.5 and a small ε₂.", "From 0.57 eV to 0.62 eV the crystal is hyperbolic: ε₁ is negative for one polarisation and positive for another, and in both larger in size than ε₂. The loss matters least at 0.59 eV, where ε is −28 + 22i across c and 11 + 8.8i along c. Its lower end is set by the positive ε₁, and just beyond it ε is 9.0 + 9.1i along c. Its upper end is set by the negative ε₁, and just beyond it ε is −21 + 21i across c.", "The remaining notes are on the crystal's structure and ground state.", "Another structure of this formula, one from Alexandria in space group P-62m, lies 9 meV per atom below the crystal."]}, "run_times": {"this_property": ["r²SCAN single point with independent-particle optics (6 atoms, 512 k-points, 98 bands, k·p interpolation between the k-points): 72 s on 4 vCPUs (Intel Xeon)."]}}